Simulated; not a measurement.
{"formula": "TaPd9Sb2", "space_group": "P4/mmm", "property": "relaxed structure and formation energy", "method": {"name": "r²SCAN", "program": "dft", "known_error": "On alloys and other crystals with few anions or none in our tests, it missed measured formation enthalpies by 0.05 eV per atom and volumes by 1.5% on average. Its competing phases and elements may have used any of our builds. Put on one zero, their energies agreed within 0.13 meV per atom in nine of ten, but about one magnetic run in fifty ended in another state."}, "notes": ["A learned potential took the relaxation's first steps, and DFT finished it. No distortion of lower symmetry was looked for, except any that an order of spins or orbitals brings, so the crystal may be unstable against one.", "The values with spin–orbit coupling rest on a further run, with no atom moved. All the others leave it out.", "The hull is built from a list of measured and predicted phases of these elements, in the same method. Most of those were relaxed by a learned potential and then loosely by DFT, which in a few left the potential's cell as it was.", "In our tests the cohesive energies of 22 transition metals missed by 0.4 eV per atom on average, and a compound carries its elements' errors in proportion.", "The states at the Fermi level are averaged over about 0.1 eV.", "A label such as Pd1 counts that element's sites, in the structure's order.", "The formation energy is relative to bcc Ta, fcc Pd (ferromagnetic in r²SCAN, unlike the real metal; the moments lower that metal by about 10 meV per Pd atom) and rhombohedral Sb.", "Our list of phases has no other structure of this formula, so none was compared."], "structure": {"cell": {"a": 3.973, "c": 12.167}, "sites": [["Ta", "1a", 0, 0, 0], ["Pd", "1c", 0.5, 0.5, 0], ["Pd", "2e", 0, 0.5, 0.5], ["Pd", "2h", 0.5, 0.5, 0.3239], ["Pd", "4i", 0, 0.5, 0.1546], ["Sb", "2g", 0, 0, 0.3379]], "relaxed_in": "r²SCAN", "before_relaxation": {"source": "a calculated one from the Alexandria database", "space_group": "P4/mmm", "cell": {"a": 4.012, "c": 12.246}, "sites": [["Ta", "1a", 0, 0, 0], ["Pd", "1c", 0.5, 0.5, 0], ["Pd", "2e", 0, 0.5, 0.5], ["Pd", "2h", 0.5, 0.5, 0.3243], ["Pd", "4i", 0, 0.5, 0.1549], ["Sb", "2g", 0, 0, 0.3373]]}}, "values": {"formation_energy_eV_per_atom": -0.397, "energy_above_hull_meV_per_atom": 52, "cohesive_energy_eV_per_atom": 4.56, "band_gap_eV": 0.0, "states_at_fermi_level_per_eV_per_atom": 0.68, "unenhanced_sommerfeld_coefficient_mJ_per_K2_per_mol_of_atoms": 1.6, "density_g_per_cm3": 11.95, "volume_Å3_per_atom": 16.0, "magnetic_order": "none", "formation_energy_with_spin_orbit_eV_per_atom": -0.393, "band_gap_with_spin_orbit_eV": 0.0, "states_at_fermi_level_with_spin_orbit_per_eV_per_atom": 0.65, "dimensions_of_bonding": 3, "is_polar": false, "nearest_neighbours_Å": {"Pd–Pd": 2.74, "Ta–Pd": 2.74, "Pd–Sb": 2.8}, "neighbours": {"Ta": "12 Pd (8 at 2.74 and 4 at 2.81 Å) [cuboctahedron]", "Pd1": "8 Pd at 2.74 Å and 4 Ta at 2.81 Å [cuboctahedron]", "Pd2": "4 Sb at 2.80 Å and 8 Pd (4 at 2.81 and 4 at 2.92 Å) [cuboctahedron]", "Pd3": "4 Sb at 2.81 Å and 8 Pd (4 at 2.86 and 4 at 2.92 Å) [cuboctahedron]", "Pd4": "2 Ta at 2.74 Å, 8 Pd (2 at 2.74, 4 at 2.81 and 2 at 2.86 Å) and 2 Sb at 2.99 Å [cuboctahedron]", "Sb": "12 Pd (4 at 2.80, 4 at 2.81 and 4 at 2.99 Å) [cuboctahedron]"}, "shortest_distances_of_other_pairs_Å": {"Sb–Sb": 3.94, "Ta–Ta": 3.97}, "lowest_mixture_of_other_formulas": [{"formula": "Pd8Sb3", "space_group": "R-3c", "share_of_atoms": 0.611, "formation_energy_eV_per_atom": -0.45, "structure_is_from": "the Materials Project"}, {"formula": "TaPd3", "space_group": "I4/mmm", "share_of_atoms": 0.222, "formation_energy_eV_per_atom": -0.481, "structure_is_from": "the Materials Project"}, {"formula": "TaPd5", "space_group": "Cmmm", "share_of_atoms": 0.167, "formation_energy_eV_per_atom": -0.4, "structure_is_from": "Alexandria"}], "energy_above_that_mixture_meV_per_atom": 52}, "notes_on_the_results": {"notes": ["No lower state came from starting with parallel or opposed spins."]}, "run_times": {"relaxation_and_ground_state": ["The learned potential PET-MAD, first guess at the structure, which DFT may not use (12 atoms): 15 s on 4 vCPUs (AMD EPYC).", "r²SCAN single point, 9 runs (12 atoms): from 16 s (243 k-points, light settings) to 35 s (486 k-points) on 4 vCPUs (Intel Xeon), summing to 3.6 min.", "r²SCAN single point, 4 runs (spin-polarised, light settings): from 13 s (12 atoms, 243 k-points) to 31 s (24 atoms, 100 k-points) on 16 vCPUs (Intel Xeon), summing to 98 s.", "r²SCAN relaxation (12 atoms, 196 k-points, 6 steps): 12 s on 16 vCPUs (Intel Xeon).", "r²SCAN single point with band energies (12 atoms, 256 k-points, bands at 126 k-points): 15 s on 16 vCPUs (Intel Xeon).", "r²SCAN single point with density of states (12 atoms, 150 k-points, 1,200-point k-mesh for the density of states): 17 s on 16 vCPUs (Intel Xeon).", "r²SCAN+SOC single point with density of states (12 atoms, 150 k-points, 1,200-point k-mesh for the density of states): 76 s on 16 vCPUs (Intel Xeon).", "Together these used 73 vCPU-minutes."]}}